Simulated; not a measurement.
{"formula": "Sr2AgAu3Sb4", "space_group": "P-4m2", "property": "Mössbauer parameters", "of": {"nucleus": "121Sb"}, "method": {"name": "r²SCAN+rVV10", "program": "dft", "known_error": "In our tests its isomer shifts missed 16 measured ones by 0.5 mm/s on average, and its quadrupole couplings missed 83 measured ones of various elements, three of them Sb's, by 10% in the median."}, "notes": ["The parameters are for atoms at rest. Velocities are for the γ ray of 37.13 keV. The coupling is eQVzz, for the ground level's tabulated quadrupole moment Q of −543 mb (Stone, IAEA, INDC(NDS)-0833, 2021). A site's number counts its element's sites in the structure's order.", "The isomer shift is against InSb, from the density at the nucleus by a straight line that is fitted to the measured shifts of 16 sites. In our tests that line put InSb itself at +0.47 mm/s, and not at zero. How well it ranks similar crystals hasn't been tested.", "Spin–orbit coupling is left out, which can move the gradients at and beside Au and Sb. In our tests it moved some heavy elements' by next to nothing, and Bi's in Bi₂Se₃ by over half."], "structure": {"cell": {"a": 4.683, "c": 11.611}, "sites": [["Sr", "2g", 0, 0.5, 0.2397], ["Ag", "1a", 0, 0, 0], ["Au", "1b", 0.5, 0.5, 0], ["Au", "2g", 0, 0.5, 0.6394], ["Sb", "1c", 0.5, 0.5, 0.5], ["Sb", "1d", 0, 0, 0.5], ["Sb", "2g", 0, 0.5, 0.8667]], "relaxed_in": "r²SCAN+rVV10", "starting_structure": "a calculated one from the Alexandria database"}, "values": {"sites": {"Sb1": {"isomer_shift_mm_per_s": -2.46, "quadrupole_coupling_mm_per_s": 9.09, "Vzz_1e21_V_per_m2": -20.7, "asymmetry": 0, "Vzz_axis": "along c"}, "Sb2": {"isomer_shift_mm_per_s": -2.51, "quadrupole_coupling_mm_per_s": 9.45, "Vzz_1e21_V_per_m2": -21.5, "asymmetry": 0, "Vzz_axis": "along c"}, "Sb3": {"isomer_shift_mm_per_s": 1.16, "quadrupole_coupling_mm_per_s": 4.28, "Vzz_1e21_V_per_m2": -9.76, "asymmetry": 0.12, "Vzz_axis": "at right angles to c"}}, "mean_isomer_shift_mm_per_s": -0.67}, "ground_state": {"method": "r²SCAN+rVV10", "program": "dft", "energy_above_hull_meV_per_atom": 64, "magnetic_order": "none"}, "notes_on_the_results": {"notes": ["By Löwdin's projections, Sb1's valence shell holds 1.77 s and 3.49 p electrons, of which the p orbital along the axis of Vzz holds 1.34 electrons, and the two across it 1.07 each on average; Sb2's valence shell holds 1.78 s and 3.48 p electrons, of which the p orbital along the axis of Vzz holds 1.34 electrons, and the two across it 1.07 each on average; Sb3's valence shell holds 1.60 s and 3.92 p electrons, of which the p orbital along the axis of Vzz holds 1.37 electrons, and the two across it 1.28 each on average. These counts move charge from anions to cations, so they compare only between sites with like neighbours, and to about 0.03 electron. In our tests such counts followed large changes of a gradient, but not always those of about 10%. In a few test crystals an s electron was worth about −19 mm/s of shift, and a p electron +1."]}, "run_times": {"this_property": ["r²SCAN+rVV10 single point with electric field gradients, 2 runs (10 atoms): 19 s (726 k-points) and 35 s (1,568 k-points) on 16 vCPUs (AMD EPYC).", "r²SCAN+rVV10 single point (10 atoms, 384 k-points): 62 s on 4 vCPUs (AMD EPYC).", "Together these used 19 vCPU-minutes."]}}